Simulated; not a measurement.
{"formula": "AgGa14Al", "space_group": "P4/mmm", "property": "electric field gradients and quadrupole couplings", "method": {"name": "r²SCAN", "program": "dft", "known_error": "In our tests on 74 crystals, 83 quadrupole couplings of various elements lay typically 10% from the measured ones, and within 25% four times in five, though small ones can be far off."}, "caution": "Some of these results are doubtful; see the notes after them.", "values": {"sites": null}, "structure": {"cell": {"a": 5.8, "c": 8.364}, "sites": [["Ag", "1a", 0, 0, 0], ["Ga", "1b", 0, 0, 0.5], ["Ga", "1d", 0.5, 0.5, 0.5], ["Ga", "2e", 0, 0.5, 0.5], ["Ga", "2f", 0, 0.5, 0], ["Ga", "8r", 0.2514, 0.2514, 0.2462], ["Al", "1c", 0.5, 0.5, 0]], "relaxed_in": "r²SCAN", "starting_structure": "a calculated one from the Alexandria database"}, "ground_state": {"method": "r²SCAN", "program": "dft", "energy_above_hull_meV_per_atom": 135, "magnetic_order": "none"}, "notes_on_the_results": {"notes": ["The gradients are for atoms at rest. Vzz is the tensor's principal value of largest size, in 10²¹ V/m², and η its asymmetry. C_Q is the size of eQVzz/h, for ²⁷Al, which has spin 5/2 and Q = +146.6 mb (Stone, IAEA, INDC(NDS)-0833, 2021). A site's number counts its element's sites in the structure's order. None is given as a value, since a gradient at Al didn't settle.", "The gradient at Al didn't settle, since its Vzz of about +0.07 changes by 0.06 on a coarser mesh of k-points.", "Vzz at other sites: Ag +0.16, Ga1 +0.58, Ga2 +0.53, Ga3 −0.57, Ga4 −1.93, Ga5 −0.74. Vzz at Ag, Ga1 and Ga3 is unsure, since it changes much with the k-points.", "At another element's site that isn't called unsure, a coarser mesh of k-points may change the gradient by up to a quarter, or by 0.04 × 10²¹ V/m² where it is small."]}, "run_times": {"this_property": ["r²SCAN single point with electric field gradients (16 atoms, 640 k-points): 10 s on 16 vCPUs (AMD EPYC).", "r²SCAN single point with electric field gradients (16 atoms, 288 k-points): 39 s on 4 vCPUs (Intel Xeon).", "Together these used 5.3 vCPU-minutes."]}}